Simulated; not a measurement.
{"formula": "Bi2CoMnO6", "space_group": "C2/c", "property": "Raman spectrum", "method": {"name": "harmonic modes at Γ, from force constants by displacements in r²SCAN+U", "program": "The DFT code, with our own scripts for the modes and their symmetries", "known_error": "In our tests on 11 magnets with a gap, ten of them with a U, half of 62 measured Raman lines were met within 1.2%, and nine in ten within 3.8%."}, "notes": ["Only a few kinds of bond are examined in naming a mode's motion, so it may also stretch others.", "Scattering by magnons is left out.", "The vibrations are calculated without spin–orbit coupling, which can shift them with such heavy atoms.", "The remaining notes are on the crystal's structure and ground state.", "In our tests on oxides, the gap in r²SCAN with a U missed measured ones by 0.5 eV on average, and was about as often too wide as too narrow.", "r²SCAN+U can choose the wrong magnetic order, or give one to a crystal that really has none."], "structure": {"cell": {"a": 9.548, "b": 5.445, "c": 9.645, "beta": 107.98}, "sites": [["Bi", "8f", 0.1328, 0.2183, 0.6251], ["Co", "4e", 0, 0.2428, 0.25], ["Mn", "4c", 0.25, 0.25, 0], ["O", "8f", 0.0921, 0.1922, 0.0808], ["O", "8f", 0.1522, 0.0412, 0.8413], ["O", "8f", 0.1617, 0.4628, 0.3879]], "relaxed_in": "r²SCAN+U (U = 2.3 eV on Co and 1.7 eV on Mn)", "starting_structure": "a calculated one from the Materials Project"}, "values": {"lines_allowed_by_symmetry": 27, "strongest_line_cm-1": null, "strongest_line_percent_of_area": null, "strongest_line_efficiency_1e-9_per_cm_per_sr": null, "total_efficiency_1e-9_per_cm_per_sr": null, "lines": [{"frequency_cm-1": 64, "symmetry": "Ag", "kinetic_energy_and_motion": "Bi 86%"}, {"frequency_cm-1": 75, "symmetry": "Bg", "kinetic_energy_and_motion": "Bi 79%"}, {"frequency_cm-1": 97, "symmetry": "Bg", "kinetic_energy_and_motion": "Bi 87%"}, {"frequency_cm-1": 101, "symmetry": "Ag", "kinetic_energy_and_motion": "Bi 95%"}, {"frequency_cm-1": 103, "symmetry": "Bg", "kinetic_energy_and_motion": "Bi 96%"}, {"frequency_cm-1": 110, "symmetry": "Ag", "kinetic_energy_and_motion": "Bi 97%"}, {"frequency_cm-1": 147, "symmetry": "Bg", "kinetic_energy_and_motion": "O 85%"}, {"frequency_cm-1": 198, "symmetry": "Ag", "kinetic_energy_and_motion": "Co 69%, O 20%"}, {"frequency_cm-1": 212, "symmetry": "Bg", "kinetic_energy_and_motion": "Co 86%"}, {"frequency_cm-1": 222, "symmetry": "Bg", "kinetic_energy_and_motion": "Co 73%"}, {"frequency_cm-1": 226, "symmetry": "Ag", "kinetic_energy_and_motion": "O 76%, Co 20%"}, {"frequency_cm-1": 265, "symmetry": "Bg", "kinetic_energy_and_motion": "O 90%"}, {"frequency_cm-1": 277, "symmetry": "Ag", "kinetic_energy_and_motion": "O 95%"}, {"frequency_cm-1": 313, "symmetry": "Bg", "kinetic_energy_and_motion": "O 94%"}, {"frequency_cm-1": 343, "symmetry": "Ag", "kinetic_energy_and_motion": "O 98%"}, {"frequency_cm-1": 356, "symmetry": "Ag", "kinetic_energy_and_motion": "O 98%"}, {"frequency_cm-1": 359, "symmetry": "Bg", "kinetic_energy_and_motion": "O 99%"}, {"frequency_cm-1": 394, "symmetry": "Ag", "kinetic_energy_and_motion": "O 99%"}, {"frequency_cm-1": 417, "symmetry": "Bg", "kinetic_energy_and_motion": "O 98%"}, {"frequency_cm-1": 447, "symmetry": "Ag", "kinetic_energy_and_motion": "O 100%"}, {"frequency_cm-1": 453, "symmetry": "Bg", "kinetic_energy_and_motion": "O 100%; stretches Mn–O"}, {"frequency_cm-1": 465, "symmetry": "Ag", "kinetic_energy_and_motion": "O 100%; stretches Mn–O"}, {"frequency_cm-1": 500, "symmetry": "Bg", "kinetic_energy_and_motion": "O 98%"}, {"frequency_cm-1": 514, "symmetry": "Ag", "kinetic_energy_and_motion": "O 99%; stretches Mn–O"}, {"frequency_cm-1": 537, "symmetry": "Bg", "kinetic_energy_and_motion": "O 99%"}, {"frequency_cm-1": 612, "symmetry": "Bg", "kinetic_energy_and_motion": "O 98%; stretches Mn–O"}, {"frequency_cm-1": 615, "symmetry": "Ag", "kinetic_energy_and_motion": "O 100%; stretches Mn–O"}], "optical_modes_by_where_symmetry_allows_them": {"Raman": "13Ag + 14Bg", "infrared": "15Au + 15Bu"}}, "ground_state": {"method": "r²SCAN+U", "program": "dft", "energy_above_hull_meV_per_atom": 22, "magnetic_order": "ferromagnetic"}, "notes_on_the_results": {"notes": ["The lines' areas aren't calculated. The DFT code gives a magnet's only in a GGA, and in PBEsol without a U this one has no gap, or almost none.", "A separate calculation of its harmonic spectrum, by frozen waves, found no imaginary mode at its own wavevectors.", "The remaining notes are on the crystal's structure and ground state.", "The crystal's relaxation began in space group C2 with 20 atoms in the primitive cell, and ended within 0.03 Å of the higher symmetry of space group C2/c."]}, "run_times": {"this_property": ["r²SCAN+U finite-difference Γ-point phonons with their ground state (20 atoms, 96 k-points, spin-polarised): 42 min on 16 vCPUs (AMD EPYC).", "PBEsol single point (20 atoms, 48 k-points, spin-polarised): 20 s on 4 vCPUs (AMD EPYC).", "Together these used 11 vCPU-hours."]}}